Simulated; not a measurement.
{"reaction": "Hf(NH2)3(NMe2) → Hf(NH2)3 + NMe2", "what": "Loss of NMe2 from triamido(dimethylamido)hafnium as a radical, in the gas", "ligands": {"NH2": "amido", "NMe2": "dimethylamido"}, "about": "Each species is calculated as one uncharged molecule in vacuum, in its lowest form found, whatever its form in a real solid, liquid or vapour. Molecules are chosen to fill series, and some have never been made.", "series": ["Loss of NMe2 from M(NH2)3(NMe2) as a radical, in the gas", "Loss of X from Hf(NH2)3X as a radical, in the gas", "Loss of NMe2 from Hf(NMe2)Z3 as a radical, in the gas", "Loss of NMe2 from Hf(NMe2)ₙ(NH2)₄₋ₙ as a radical, in the gas"], "method": {"program": "The DFT code, in Gaussian basis sets, with all electrons and scalar relativity (X2C).", "structures": "Shapes, conformers and spins were searched with the learned potential OrbMol-v2. The lowest few of each spin were then relaxed in PBE0-D3(BJ), which also gave the harmonic vibrations. That used x2c-TZVPPall on C and H, and the energies' basis on other atoms.", "energies": "Single points on those structures, each with a search for lower electronic states, in x2c-TZVPPall (quadruple zeta from K on) with added diffuse functions, and with no counterpoise correction. Open shells are unrestricted, and so is a singlet where that lowers it. Each species has the spin that is lowest in ωB97M-V, which is the main method. ωB97M(2) is a double hybrid. Its second-order term can fail badly for a partly filled d shell, above all in the first row.", "CCSD(T)": "On restricted Hartree–Fock orbitals, in x2c-TZVPPall, plus MP2's change on going to x2c-QZVPPall with added diffuse functions. Hf to Hg instead have cc-pwCVTZ-PP and cc-pwCVQZ-PP, with core potentials. The valence is correlated, with any shells just under it, and the rest is frozen. It isn't extrapolated to a complete basis.", "thermal_terms": "An ideal gas at 1 bar, of rigid rotors with PBE0-D3(BJ)'s unscaled harmonic vibrations. The entropy of modes under about 100 cm⁻¹ is damped by Grimme's formula. Only one conformer counts, so entropies and free energies of floppy molecules are rough. All the methods share these terms, and the spin–orbit shift.", "charges_and_bond_orders": "Intrinsic charges and spin populations come from the DFT code's own form of intrinsic atomic orbitals, and bond orders are Wiberg–Mayer indices in similar orbitals.", "spin_orbit_coupling": "Its shift is that of self-consistent two-component PBE0, in a triple-zeta basis with spin–orbit core potentials on heavy atoms. A light degenerate radical has its first-order lowering instead, and a free F, Cl or Br atom has its hydride's shift plus that lowering (an atom's from the DFT code's built-in PBE atom)."}, "check_against_measurements": "This reaction counts as unchecked, as the check had too few cases like it. On 30 measured transition metals' bond enthalpies (nearly all to F, Cl or methyl, and none of them to Zr or Hf), ωB97M-V is off by a mean of 18 kJ/mol (4.8%), and passes the marks that were set beforehand.", "check_of_the_search": "Of 139 random reactions that were searched again, with 2.5 times the effort and other random starts, 0 of 263 species and 2 of 32 saddles came out over 4 kJ/mol lower. The largest fall in a barrier was 41 kJ/mol (13%). The reaction enthalpies moved by a mean of 0.1 kJ/mol (0.04%). That leaves out 1 whose repeat hadn't ended.", "doubts": ["Some of these results are doubtful; see the notes after them."], "products_less_reactants": {"enthalpy_at_298_K_kJ_per_mol": {"ωB97M-V": 387.2, "PBE0-D3(BJ)": 368.1, "r²SCAN-D4": 359.4, "ωB97M(2)": 393.9, "CCSD(T)": 393.2}, "agreement": "The 5 values agree on its sign. They span 34 kJ/mol, or 9% of ωB97M-V's.", "its_parts_kJ_per_mol": {"ωB97M-V electronic energy": 398.2, "spin–orbit shift": 0.2, "PBE0-D3(BJ) zero-point energy": -13.3, "heating to 298 K": 2.1}, "PBE0-D3(BJ)_entropy_at_298_K_J_per_mol_K": 178, "ωB97M-V_Gibbs_energy_at_1_bar_kJ_per_mol": {"298 K": 334, "500 K": 297, "700 K": 261}, "D3(BJ)_dispersion's_part_of_PBE0's_value_kJ_per_mol": 13.6}, "the_broken_bond_in_PBE0-D3(BJ)": {"ligand": "NMe2", "distances_Å": {"Hf–N": 2.018}, "bond_order": 1.0, "relaxed_force_constant_N_per_m": 316, "ligand's_intrinsic_charge_e": -0.32, "ligand's_Bader_charge_e": -0.59, "electronic_energy_to_part_the_unrelaxed_fragments_kJ_per_mol": 408, "their_relaxation_afterwards_kJ_per_mol": {"the rest": -28, "the ligand": -2}}, "ceilings_on_the_rate": {"method": "A rough ceiling, as no path was searched: the equilibrium constant, times the rate at which the two products would rejoin if every collision of hard spheres 5 Å across did so, and at most kT/h. A barrier to rejoining, a change of spin or the need to line up makes the real rate lower, perhaps by powers of ten. It's the forward rate alone, in the high-pressure limit, so a small molecule at a reactor's pressure can be far slower, and a surface far faster. The rates aren't checked against measurements, and an error of 10 kJ/mol changes one 8-fold at 300 °C. The methods share their entropies, whose error can be tenfold too, and isn't in the spread.", "200 °C": {"log10_of_the_rate_per_s": {"ωB97M-V": -23.6, "PBE0-D3(BJ)": -21.4, "r²SCAN-D4": -20.5, "ωB97M(2)": -24.3, "CCSD(T)": -24.2}, "spread_across_methods_in_powers_of_ten": 3.8, "in_ωB97M-V": {"set_by": "the products' parting", "ΔH_kJ_per_mol": 386, "log10_of_the_prefactor_of_exp(−ΔH/RT)_per_s": 19.0}}, "300 °C": {"log10_of_the_rate_per_s": {"ωB97M-V": -16.1, "PBE0-D3(BJ)": -14.4, "r²SCAN-D4": -13.6, "ωB97M(2)": -16.7, "CCSD(T)": -16.7}, "spread_across_methods_in_powers_of_ten": 3.1, "in_ωB97M-V": {"set_by": "the products' parting", "ΔH_kJ_per_mol": 385, "log10_of_the_prefactor_of_exp(−ΔH/RT)_per_s": 18.9}}, "400 °C": {"log10_of_the_rate_per_s": {"ωB97M-V": -10.9, "PBE0-D3(BJ)": -9.4, "r²SCAN-D4": -8.7, "ωB97M(2)": -11.4, "CCSD(T)": -11.4}, "spread_across_methods_in_powers_of_ten": 2.7, "in_ωB97M-V": {"set_by": "the products' parting", "ΔH_kJ_per_mol": 383, "log10_of_the_prefactor_of_exp(−ΔH/RT)_per_s": 18.8}}}, "species": [{"species": "Hf(NH2)3(NMe2)", "name": "triamido(dimethylamido)hafnium", "formula": "C2H12HfN4", "spin": "singlet", "starts_relaxed": {"by the learned potential": 32, "by DFT, until clearly higher": 3}, "in_PBE0-D3(BJ)": {"bonds_to_the_centre": [{"ligand": "NH2", "count": 3, "distances_Å": {"Hf–N": 2.034}, "bond_order": 1.04, "relaxed_force_constant_N_per_m": 310, "ligand's_intrinsic_charge_e": -0.36}, {"ligand": "NMe2", "count": 1, "distances_Å": {"Hf–N": 2.018}, "bond_order": 1.0, "relaxed_force_constant_N_per_m": 316, "ligand's_intrinsic_charge_e": -0.32}], "angles_degrees": {"N–Hf–N": [108, 109, 110, 114]}, "centre's_charge_e": {"intrinsic": 1.45, "Bader": 2.5}, "dipole_moment_D": 0.32, "highest_filled_level_eV": -6.17, "orbital_gap_eV": 5.76, "zero_point_energy_kJ_per_mol": 405.9, "entropy_at_298_K_J_per_mol_K": 470, "strongest_harmonic_infrared_bands_[cm⁻¹,km/mol]": [[441, 227], [603, 290], [992, 118], [1545, 139], [2970, 212]], "atoms_Å": "Hf 0.000 0.000 0.000; N -0.111 -1.190 1.646; H -0.052 -0.877 2.604; H -0.104 -2.199 1.637; N 0.931 -1.037 -1.491; H 0.519 -1.301 -2.374; H 1.899 -1.326 -1.504; N 0.943 1.733 0.520; H 1.931 1.853 0.690; H 0.505 2.641 0.581; C -1.916 1.312 -1.792; N -1.863 0.470 -0.619; C -3.169 0.125 -0.124; H -2.430 2.263 -1.592; H -2.439 0.822 -2.625; H -0.908 1.561 -2.145; H -3.084 -0.510 0.759; H -3.757 -0.418 -0.878; H -3.747 1.018 0.154"}}, {"species": "Hf(NH2)3", "name": "triamidohafnium", "formula": "H6HfN3", "spin": "doublet", "⟨S²⟩_in_ωB97M-V": 0.752, "starts_relaxed": {"by the learned potential": 32, "by DFT, until clearly higher": 1}, "in_PBE0-D3(BJ)": {"bonds_to_the_centre": [{"ligand": "NH2", "count": 3, "distances_Å": {"Hf–N": 2.018}, "bond_order": 1.1, "relaxed_force_constant_N_per_m": 322, "ligand's_intrinsic_charge_e": -0.36}], "angles_degrees": {"N–Hf–N": [120]}, "centre's_charge_e": {"intrinsic": 1.08, "Bader": 1.94}, "centre's_intrinsic_spin_population": 1.04, "dipole_moment_D": 0.0, "highest_filled_level_eV": -4.08, "orbital_gap_eV": 2.98, "zero_point_energy_kJ_per_mol": 189.9, "entropy_at_298_K_J_per_mol_K": 369, "strongest_harmonic_infrared_bands_[cm⁻¹,km/mol]": [[444, 263], [627, 288], [1546, 144], [3559, 82], [3647, 62]], "atoms_Å": "Hf 0.000 0.000 0.000; N -0.732 -1.171 1.472; H -0.444 -2.117 1.682; H -1.452 -0.916 2.134; N 1.453 -0.697 -1.216; H 1.886 -1.609 -1.165; H 1.884 -0.196 -1.980; N -0.722 1.868 -0.256; H -0.422 2.531 -0.958; H -1.451 2.308 0.290"}}, {"species": "NMe2", "name": "dimethylaminyl radical", "formula": "C2H6N", "smiles": "C[N]C", "spin": "doublet", "⟨S²⟩_in_ωB97M-V": 0.754}], "notes_on_the_results": {"doubts": ["In PBE0-D3(BJ), Hf(NH2)3(NMe2) keeps 1 stray imaginary mode, of up to 50i cm⁻¹, which pushing the atoms that way didn't remove."]}, "run_times": ["search over shapes, conformers and spins, with the learned potential OrbMol-v2, 3 runs (9 to 19 atoms): 11 to 126 s each on 4 vCPUs (AMD EPYC).", "PBE0-D3(BJ) relaxations and vibrations, in the DFT code (19 atoms): 715 s on 8 vCPUs (AMD EPYC).", "single points in four functionals, with PBE0's charges and bond orders, in the DFT code (19 atoms): 169 s on 8 vCPUs (AMD EPYC).", "PBE0-D3(BJ) relaxations and vibrations, in the DFT code, 2 runs (9 to 10 atoms): 16 to 465 s each on 4 vCPUs (AMD EPYC).", "single points in four functionals, with PBE0's charges and bond orders, in the DFT code, 2 runs (9 to 10 atoms): 31 to 149 s each on 4 vCPUs (AMD EPYC).", "PBE0 single points without and with spin–orbit coupling, in the DFT code (19 atoms): 12 s on 8 vCPUs (AMD EPYC).", "CCSD(T) in a triple-zeta basis, and MP2 in a quadruple-zeta one, in the DFT code (19 atoms): 312 s on 32 vCPUs (AMD EPYC).", "PBE0 single points without and with spin–orbit coupling, in the DFT code, 2 runs (9 to 10 atoms): 23 to 65 s each on 4 vCPUs (AMD EPYC).", "CCSD(T) in a triple-zeta basis, and MP2 in a quadruple-zeta one, in the DFT code (10 atoms): 246 s on 16 vCPUs (AMD EPYC).", "CCSD(T) in a triple-zeta basis, and MP2 in a quadruple-zeta one, in the DFT code (9 atoms): 28 s on 8 vCPUs (AMD EPYC).", "PBE0-D3(BJ) single points of the two unrelaxed fragments, in the DFT code (10 atoms): 18 s on 4 vCPUs (AMD EPYC)."]}